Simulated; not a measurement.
{"formula": "SrCaAu2Sb2", "space_group": "P-3m1", "property": "band gap", "method": {"name": "HSE06, without phonons or spin–orbit coupling, but for the values that name the coupling", "program": "dft", "known_error": "In our tests HSE06 closed several narrow gaps, of up to 0.3 eV, and an optical one of 0.75 eV. A zero can also be false where the real crystal has a lower symmetry."}, "values": {"band_gap_eV": 0.0, "band_gap_with_spin_orbit_eV": 0.0}, "structure": {"cell": {"a": 4.665, "c": 8.383}, "sites": [["Sr", "1a", 0, 0, 0], ["Ca", "1b", 0, 0, 0.5], ["Au", "2d", "1/3", "2/3", 0.2746], ["Sb", "2d", "1/3", "2/3", 0.7451]], "relaxed_in": "r²SCAN+rVV10", "starting_structure": "a calculated one from the Open Quantum Materials Database"}, "ground_state": {"method": "r²SCAN+rVV10", "program": "dft", "energy_above_hull_meV_per_atom": 2, "band_gap_eV": 0.0, "band_gap_with_spin_orbit_eV": 0.0, "magnetic_order": "none"}, "notes_on_the_results": {"notes": ["The valence and conduction bands overlap, by at least 0.29 eV.", "When HSE06 is made self-consistent with spin–orbit coupling, any gap is still under 0.05 eV."]}, "run_times": {"this_property": ["HSE06 single point with band energies (6 atoms, 144 k-points, bands at 2 k-points): 52 s on 16 vCPUs (AMD EPYC).", "HSE06+SOC single point with band energies (6 atoms, 144 k-points, bands at 1 k-point): 3.9 min on 16 vCPUs (AMD EPYC).", "Together these used 76 vCPU-minutes."]}}